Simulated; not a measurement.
{"formula": "CsBiGeS4", "space_group": "P2_1/c", "property": "surface energy and band edges", "of": {"face": "(1 0 0)", "termination": "BiS2, with S at 0.51 Å beneath it as cut"}, "method": {"name": "r²SCAN+rVV10 on a slab, with HSE06 for the band edges that are marked so", "program": "dft", "known_error": "In our tests on ten faces, ionisation energies were on average 0.4 eV off in HSE06 and 0.8 in r²SCAN, and up to 1.1 and 1.7 too low (MgO), and seven faces' affinities 0.3 and 0.4 eV off on average, and up to 0.9 and 1.2; the surface energy is untested."}, "notes": ["The slab is bare and stoichiometric. A learned potential (PET-OMat) chose its cut and starting positions, from which r²SCAN+rVV10 relaxed it, with its middle held. A reconstruction may have been missed.", "The remaining notes are on the crystal's structure and ground state.", "Without spin–orbit coupling, the gap in r²SCAN+rVV10 of a compound of Pb, Bi or Po can be far wider than the real one, as it is in PbTe and Bi₂Te₃.", "With spin–orbit coupling a gap in r²SCAN+rVV10 is usually too narrow, so it needn't be nearer the real one than the gap without."], "structure": {"cell": {"a": 6.543, "b": 6.847, "c": 18.995, "beta": 111.41}, "sites": [["Cs", "4e", 0.2103, 0.2523, 0.4667], ["Bi", "4e", 0.3166, 0.7054, 0.2766], ["Ge", "4e", 0.1228, 0.2267, 0.6621], ["S", "4e", 0.1471, 0.1689, 0.7806], ["S", "4e", 0.2267, 0.7547, 0.4096], ["S", "4e", 0.3127, 0.5157, 0.1402], ["S", "4e", 0.3007, 0.008, 0.1496]], "relaxed_in": "r²SCAN+rVV10", "starting_structure": "a measured one from the Crystallography Open Database", "slab": {"atoms": 84, "thickness_A": 18.3, "surface_cell": {"a": 6.85, "b": 18.99, "gamma": 90.0}}}, "values": {"surface_energy_J_per_m2": 0.26, "ionisation_energy_eV": 5.7, "electron_affinity_eV": 3.59, "ionisation_energy_hse06_eV": 6.0, "electron_affinity_hse06_eV": 3.42, "gap_at_face_eV": 2.11, "tensile_surface_stress_averaged_over_directions_N_per_m": -0.1, "outer_atoms_move_out_from_slab_middle_A": {"S": {"least": -0.22, "greatest": 0.08}, "Bi": -0.33}}, "ground_state": {"method": "r²SCAN+rVV10", "program": "dft", "energy_above_hull_meV_per_atom": 0, "magnetic_order": "none"}, "notes_on_the_results": {"notes": ["The cut breaks 3.1 Bi–S (2.74 Å) and 3.1 Cs–S (3.57 Å) bonds per nm², besides 3.1 Bi–S (3.18 Å) contacts, for the two new faces together.", "The values leave out spin–orbit coupling, which takes the crystal's gap from 2.11 to 1.74 eV, and can move both band edges."]}, "run_times": {"this_property": ["The learned potential PET-OMat, first guess at the structure, which DFT may not use (28 atoms): 15 s on 4 vCPUs (AMD EPYC).", "The learned potential PET-OMat, screening and relaxations of candidate slabs, 3 runs (at most 128 atoms): from 1.8 min (1 face) to 12 min (14 faces) on 16 vCPUs (AMD EPYC), summing to 17 min.", "r²SCAN+rVV10 relaxation in a fixed cell, 2 runs (cell with vacuum, 7 steps): 98 s (28 atoms, 9 k-points) and 2.0 min (56 atoms, 3 k-points) on 4 vCPUs (Intel Xeon 6975P-C).", "r²SCAN+rVV10 relaxation in a fixed cell, 3 runs (cell with vacuum): from 48 s (56 atoms, 9 k-points, 2 steps) to 2.8 min (84 atoms, 3 k-points, 9 steps) on 16 vCPUs (Intel Xeon), summing to 4.9 min.", "r²SCAN+rVV10 relaxation in a fixed cell (56 atoms, 3 k-points, cell with vacuum, 8 steps): 5 s on one H100 GPU.", "r²SCAN+rVV10 single point, 5 runs (28 atoms): from 37 s (24 k-points) to 62 s (12 k-points, cell with vacuum) on 4 vCPUs (Intel Xeon), summing to 3.7 min.", "r²SCAN+rVV10 single point, 5 runs (cell with vacuum): from 18 s (56 atoms, 2 k-points) to 1.8 min (84 atoms, 8 k-points) on 16 vCPUs (Intel Xeon), summing to 4.3 min.", "r²SCAN+rVV10 single point, 2 runs (56 atoms, cell with vacuum): 4 s (6 k-points) and 4 s (8 k-points) on one H100 GPU.", "r²SCAN+rVV10 single point with band energies, 4 runs: from 19 s (28 atoms, 18 k-points, bands at 1 k-point) to 2.5 min (84 atoms, 8 k-points, bands at 17 k-points, cell with vacuum) on 16 vCPUs (Intel Xeon), summing to 6.5 min.", "r²SCAN+rVV10 single point with band energies (28 atoms, 12 k-points, bands at 1 k-point): 33 s on 4 vCPUs (Intel Xeon).", "HSE06 single point with band energies (28 atoms, 12 k-points, bands at 2 k-points): 53 s on 32 vCPUs (Intel Xeon).", "HSE06 single point, 3 runs (cell with vacuum): from 41 s (28 atoms, 4 k-points) to 2.0 min (56 atoms, 2 k-points) on 16 vCPUs, summing to 3.6 min.", "Together these used 11 vCPU-hours and 13 s of an H100.", "These runs were for 3 cuts of its faces together."]}}